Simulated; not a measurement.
{"formula": "Ti3TeSe3", "space_group": "C2/m", "property": "random alloy", "of": {"alloy": "Ti3(Te1-xSex)4", "x": 0.75}, "method": {"name": "r²SCAN+rVV10 on a special quasirandom cell of 63 atoms, at 0 K and without the entropy of mixing", "program": "The DFT code, and icet 4.0 for the arrangement", "known_error": "We have no test on such alloys, and in our tests on eight alloys of two metals, the mixing energy missed the measured or fitted one by 17 meV per atom on average, and by 48 in Cu–Au."}, "notes": ["In our tests on small cells of metals, the k-points left errors of up to 4 meV per atom in the mixing energy. That couldn't be checked here, and the error may be larger.", "In our tests on metals, r²SCAN made strong magnets' moments 14% too large on average, and gave moments to many that have no magnetic order, which can also shift a mixing energy.", "Without a U, r²SCAN's gap in a compound with moments on an open d shell can be several times too narrow, or missing.", "The distances are means over each shared site's 4 or 5 nearest atoms.", "Te is spread evenly over 2 kinds of site, though real atoms may prefer one.", "The formation energy is relative to ω-Ti (lower in r²SCAN+rVV10 than its usual form), trigonal Se and trigonal Te."], "values": {"mixing_energy_meV_per_atom": 18.5, "interaction_parameter_eV_per_shared_site": 0.173, "formation_energy_eV_per_atom": -1.23, "net_spin_moment_μB_per_atom": 0.12, "mean_sizes_of_spin_moments_in_atomic_spheres_μB": {"Ti": 0.75}, "density_g_per_cm3": 5.73, "volume_Å3_per_atom": 21.04, "volume_above_vegards_law_percent": 0.4, "mean_nearest_neighbour_distances_Å": {"Ti–Te": 2.79, "Ti–Se": 2.64}}, "structure": {"cell": {"a": 13.79, "b": 3.66, "c": 6.591, "beta": 117.68}, "sites": [["Ti", "2a", 0, 0, 0], ["Ti", "4i", 0.252, 0, 0.2946], [{"Te": 0.25, "Se": 0.75}, "4i", 0.1115, 0, 0.4514], [{"Te": 0.25, "Se": 0.75}, "4i", 0.3652, 0, 0.0302]], "relaxed_in": "r²SCAN+rVV10", "starting_structure": "one between the relaxed Ti3Te4 and Ti3Se4, both begun in the structure of Ti3Te4, which is a calculated one from the Materials Project"}, "ground_state": {"method": "r²SCAN+rVV10", "program": "dft", "energy_above_hull_meV_per_atom": 22}, "notes_on_the_results": {"notes": ["Among measured and predicted phases the hull is of Ti3Se4 (P6_3/m) and Ti3Te2Se2 (C2/m), and lies 3 meV per atom below the end members in this structure, from which the mixing energy is taken.", "The cell's spins were started in the ferrimagnetic order that was found for Ti3Te4. Another cell, which was started in Ti3Se4's order, gave a mixing energy of 19.6 meV per atom, at x = 0.75. No other start was tried, so a lower state may exist, and a real alloy's spins may be disordered. The mixing energy is taken from each end member's own lowest state, which for Ti3Se4 is antiferromagnetic.", "Of its spins, 9 of the 27 on Ti ended against the net moment, and none had turned over.", "The structure is the supercell's average, in Ti3Te4's symmetry, and the atoms lie up to 0.28 Å from its sites. A learned potential took the relaxation's first steps, and DFT finished it."]}, "run_times": {"this_property": ["r²SCAN+rVV10 single point (7 atoms, 48 k-points, spin-polarised): 3.8 min on 4 vCPUs (Intel Xeon).", "r²SCAN+rVV10 single point, 3 runs (spin-polarised, light settings): from 54 s (7 atoms, 240 k-points) to 4.0 min (14 atoms, 180 k-points) on 16 vCPUs (AMD EPYC), summing to 7.2 min.", "r²SCAN+rVV10 relaxation, 3 runs (spin-polarised): from 45 s (7 atoms, 240 k-points, 9 steps) to 46 s (14 atoms, 135 k-points, 11 steps) on 16 vCPUs (AMD EPYC), summing to 2.3 min.", "r²SCAN+rVV10 single point (7 atoms, 240 k-points, light settings): 10 s on 4 vCPUs (AMD EPYC).", "r²SCAN+rVV10 single point, 16 runs (spin-polarised): from 11 s (7 atoms, 240 k-points, light settings) to 42 s (7 atoms, 640 k-points) on 16 vCPUs (AMD EPYC), summing to 5.3 min.", "r²SCAN+rVV10 single point with band energies (7 atoms, 640 k-points, bands at 372 k-points, spin-polarised): 40 s on 16 vCPUs (AMD EPYC).", "r²SCAN+rVV10 single point with density of states (7 atoms, 135 k-points, 1,080-point k-mesh for the density of states, spin-polarised): 14 s on 16 vCPUs (AMD EPYC).", "r²SCAN+rVV10+SOC single point with density of states (7 atoms, 135 k-points, 1,080-point k-mesh for the density of states): 6.5 min on 16 vCPUs (AMD EPYC).", "The learned potential PET-MAD, first guess at the structure, which DFT may not use (7 atoms): 11 s on 4 vCPUs (Intel Xeon).", "r²SCAN+rVV10 single point, 2 runs (7 atoms): 15 s (64 k-points, spin-polarised) and 17 s (384 k-points, light settings) on 4 vCPUs (Intel Xeon).", "r²SCAN+rVV10 single point, 25 runs (spin-polarised): from 9 s (7 atoms, 384 k-points, light settings) to 33 min (63 atoms, 80 k-points) on 16 vCPUs, summing to 54 min.", "r²SCAN+rVV10 relaxation, 5 runs (spin-polarised): from 21 s (7 atoms, 288 k-points, 7 steps) to 21 min (63 atoms, 48 k-points, 5 steps) on 16 vCPUs (Intel Xeon), summing to 38 min.", "r²SCAN+rVV10 single point with band energies (14 atoms, 384 k-points, bands at 236 k-points, spin-polarised): 86 s on 16 vCPUs (Intel Xeon).", "The learned potential PET-OMat, relaxations of the shaken end members, with the choice of their supercell, 2 runs: 47 s (56 atoms) and 47 s (63 atoms) on 4 vCPUs (AMD EPYC).", "icet and the learned potential PET-OMat, search for a special quasirandom structure, and its relaxation to start DFT from, 2 runs: 76 s (63 atoms) and 83 s (56 atoms) on 4 vCPUs (AMD EPYC).", "r²SCAN+rVV10 relaxation, unconverged (63 atoms, 48 k-points, spin-polarised, 6 steps): 50 min on 16 vCPUs (Intel Xeon).", "Together these used 45 vCPU-hours.", "Of these, the runs added for a random alloy's supercell (methods run: r²SCAN+rVV10, a learned potential) used 43 vCPU-hours.", "A calculation may also rest on runs that weren't added for it.", "Its runs, timed or not, include those on its pure end members."]}}